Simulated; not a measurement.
{"film": "amorphous Ga–Zn oxide (Ga:Zn = 2:1)", "defect": "one added H", "method": "Plane-wave PAW DFT in VASP 6.6.1, with the potentials In_d, Ga_d_GW, Zn, O and H, at 450 eV, in a periodic amorphous cell of about 72 metal atoms, made self-consistent at the one k-point (¼, ¼, ¼). Each run begins with a rough one in PBEsol, which in a charged cell gives a BRMIX warning, as it starts from neutral atoms. Every run is a single point at a structure that r²SCAN relaxed in our DFT code, in a cell that a learned potential had quenched. A defect's structure is a minimum from a search about one site. It needn't be the lowest there, nor its charge the stable one. The cell has one defect for about 100 O, and a uniform background cancels any charge. Its O are matched to the perfect film's by the least movement, which also names any vacant site, and a distance from the defect is from the nearest of that site and its H. r²SCAN and LAK are meta-GGAs, and HSE06 is a screened hybrid. A quadrupole coupling, as NMR sees it, is C_Q = eQV_zz/h, where V_zz is the largest principal value in size of the electric field gradient at the nucleus, with the atoms at rest and no spin. η is that tensor's asymmetry, from 0 to 1, and near 1 the sign of C_Q means little. Q is 2.85783 for ²H, −25.58 for ¹⁷O, 772 for ¹¹⁵In, 107 for ⁷¹Ga and 122 for ⁶⁷Zn, in mb (Pyykkö, Mol. Phys. 116, 1328, 2018), the last good to 8%. The cores are frozen, so their polarisation is left out. The atoms described are any H, any hydroxyl's O, the nearest metal to any H on metal and, where electrons are trapped, the nearby metal or pair of metals whose spheres gain most s electrons in r²SCAN. Beside an H, those must also match the metals that hold the electrons in our DFT code. If that leaves no O or no metal, the most changed one is added, which is that within 4 Å whose 1s level the defect moves most, up or down. In, Ga and Zn count as bonded to O within 2.65, 2.35 and 2.5 Å, and to H within 2.45, 2.2 and 2.25, and H to O within 1.3.", "film's_making": "The film is modelled by 8 cubic, periodic and stoichiometric cells of 168 atoms, with no surface and no hydrogen of their own. A learned potential cooled each from a melt, at 10 K/ps from 1,900 to 700 K, at no pressure. r²SCAN relaxed the cells to zero pressure, though a cube keeps a shear stress of about 1 GPa, and aged them: it put a vacancy (neutral, and +2) or a proton at each O, or a hydride beside each metal atom, relaxed, undid that and relaxed again, and kept any form that was over 0.04 eV lower with no O–O or metal–metal bond. A wider search can still find lower ones. A sputtered or ALD film isn't made so, and its structure may differ.", "known_errors": "Against PySCF's r²SCAN with all electrons in 11 small molecules, the gradients at In, Ga and Zn were on average 10 to 12% too small with the usual potentials, and 2 to 4% with semicore ones, which free the next s and p shells. With either they were about 4% too small at O, and 3% too large at H. In four cells of amorphous InGaZnO₄, semicore potentials raised In's by 10%, Ga's by 9% and Zn's by 4%. No value here is corrected for that. In five defects' cells with the usual potentials, a cutoff of 600 eV or four k-points moved an element's in r²SCAN by under 1% on average. No larger cell was tried, and no second code has repeated a film.", "lab_check": "Against seven measured couplings of Zn, Ga and O in crystalline oxides and hydroxides, r²SCAN's median miss was 20%, which misses our bar of 15%, LAK's 20% and HSE06's 18%. r²SCAN's were 20 to 26% too small at three Ga, 43% at the one Zn, and up to 17% too large at three O. With semicore potentials, which we tried afterwards, its median miss was 18%. We found none at In or H, or in a film.", "series": "Quadrupole couplings: added H atoms in amorphous Ga–Zn oxide (Ga:Zn = 2:1)", "cell": {"name": "cell 1, site 114", "atoms_with_no_defect": "Ga48 Zn24 O96", "side_Å": 12.83, "film's_density_g/cm³": 5.08}, "charge": "−1", "hydrogen_is": "H on metal", "atoms_within_4_Å_of_the_defect_or_described_below,_by_their_numbers_in_this_cell,_xyz_in_Å": "H 168: 0.00 0.00 0.00; Ga 20: 1.25 -0.51 0.77; O 148: 1.70 -2.07 -0.21; O 140: 0.70 -0.11 2.62; O 84: 1.30 2.26 1.24; O 109: 2.02 1.63 -1.47; O 114: 3.00 0.18 0.91; O 166: -0.50 2.89 -1.24; Ga 37: -0.03 3.24 0.46; Ga 4: 0.49 -3.28 -0.79; O 156: -3.10 1.27 -0.93; Ga 35: 0.66 2.29 -2.57; O 120: -1.54 2.84 1.38; Ga 30: 0.84 1.73 2.96; O 102: -0.06 -2.88 2.06; Ga 45: 3.00 1.88 0.15; Ga 47: -0.36 -1.47 3.23; O 159: -1.34 -3.42 -0.68; Zn 62: -3.20 1.80 0.91; O 152: -0.04 1.09 -3.79", "about_this_form": ["This form came from a search for H on metal, which usually isn't the lowest at this charge: in r²SCAN a hydroxyl beside a metal–metal bond is often lower."], "nuclei": [{"nucleus": "²H of atom 168", "is": "an H on metal", "neighbours_(and_how_many_O_each_metal_has)": "Ga at 1.55 Å (3 O); nearest O at 2.68 and 2.72 Å", "C_Q_MHz": {"r²SCAN": 0.076, "LAK": 0.079, "HSE06": 0.076}, "η": {"r²SCAN": 0.01, "LAK": 0.02, "HSE06": 0.01}}, {"nucleus": "¹⁷O of atom 148", "is": "the most changed O within 4 Å", "neighbours_(and_how_many_O_each_metal_has)": "Ga at 1.80 Å (4 O), Ga at 1.89 Å (3 O), Zn at 1.93 Å (4 O)", "from_the_defect_Å": 2.68, "in_the_perfect_film": "Ga at 1.83 Å (4 O), Ga at 1.83 Å (4 O), Zn at 2.00 Å (4 O)", "moved_from_there_Å": 0.14, "in_the_perfect_film_in_r²SCAN": {"C_Q_MHz": 5.66, "η": 0.78}, "C_Q_MHz": {"r²SCAN": 5.81, "LAK": 5.39, "HSE06": 6.0}, "η": {"r²SCAN": 0.38, "LAK": 0.39, "HSE06": 0.39}}, {"nucleus": "⁷¹Ga of atom 20", "is": "the nearest metal to an H on metal", "neighbours": "O at 1.88, 1.89 and 1.98 Å; H at 1.55 Å; nearest metal Ga at 3.02 Å", "from_the_defect_Å": 1.55, "in_the_perfect_film": "O at 1.83, 1.87, 1.88 and 1.90 Å; nearest metal Ga at 2.77 Å", "moved_from_there_Å": 0.98, "in_the_perfect_film_in_r²SCAN": {"C_Q_MHz": -20.0, "η": 0.48}, "C_Q_MHz": {"r²SCAN": 36.1, "LAK": 36.0, "HSE06": 36.6}, "η": {"r²SCAN": 0.89, "LAK": 0.89, "HSE06": 0.91}}], "other_atoms_within_4_Å": {"columns": "the atom (and its neighbours), its distance from the defect in Å, C_Q in MHz in the perfect film in r²SCAN, the same here in r²SCAN, LAK and HSE06, and η here in r²SCAN", "rows": ["O 140 (Ga3) 2.72 6.11 6.29 5.93 6.47 0.46", "O 84 (Ga3) 2.88 5.56 5.39 5.08 5.54 0.31", "O 109 (Ga3) 2.98 4.94 4.98 4.63 5.19 0.78", "O 114 (Ga3) 3.14 5.87 6.00 5.67 6.19 0.34", "O 166 (Ga2Zn) 3.19 4.83 4.86 4.53 5.02 0.95", "Ga 37 (4 O) 3.28 17.2 19.3 19.3 20.1 0.50", "Ga 4 (4 O) 3.41 20.2 -24.7 -24.8 -25.8 0.78", "O 156 (GaZn2) 3.47 5.12 5.31 4.91 5.47 0.65", "Ga 35 (4 O) 3.50 13.1 13.1 13.1 13.5 0.59", "O 120 (Ga2Zn) 3.51 5.20 5.20 4.88 5.35 0.71", "Ga 30 (4 O) 3.53 15.7 -14.7 -14.6 -15.1 0.89", "O 102 (Ga2Zn) 3.54 3.70 4.67 4.45 4.78 0.67", "Ga 45 (5 O) 3.54 -11.2 -17.5 -17.6 -18.1 0.53", "Ga 47 (4 O) 3.57 -19.5 14.7 14.6 15.2 0.92", "O 159 (Ga2Zn2) 3.73 3.67 -3.89 -3.67 -4.00 0.90", "Zn 62 (4 O) 3.78 31.7 31.1 31.8 31.4 0.43", "O 152 (Ga2Zn) 3.94 5.71 5.74 5.35 5.93 0.78"]}, "run_times": ["r²SCAN ground state, with core levels and field gradients, in VASP, 2 runs (168 to 169 atoms): 540 to 550 s each on 16 vCPUs (AMD EPYC, Intel Xeon).", "LAK ground state, with core levels and field gradients, in VASP (169 atoms): 806 s on 16 vCPUs (AMD EPYC).", "HSE06 ground state, with core levels and field gradients, in VASP (169 atoms): 2,790 s on 16 vCPUs (AMD EPYC)."]}